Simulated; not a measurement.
{"material": "bilayer MnSiTe₃", "family": "van der Waals bilayers", "design": {"layer": "MnSiTe3"}, "joint": "bilayer MnSiTe₃", "method": "Two layers in vacuum, at 0 K, with their atoms and lattice relaxed in r²SCAN+rVV10 (PAW, 500 eV, and 700 eV for the lattice). They are also pressed up to 1.2 Å closer and relaxed again, and the lower minimum is kept. Stiffnesses are those between the layers' centres of mass, with each plane of atoms free to move as a whole, and that for shear is the mean of two directions. The parted layers keep the joint's lattice. Where a crystal has two unlike gaps that alternate, only one is calculated. Band gaps are found on a k-mesh, where any spin–orbit shift is r²SCAN's, and any shift to HSE06 is interpolated from a mesh that may be coarser. Energies and forces have no spin–orbit coupling or dipole correction. No other stacking, magnetic order or charge-density wave is sought.", "check_against_measurements": {"summary": "Against the shear modes of few-layer graphene, hBN and 18 stacks of chalcogenides, measured by Raman scattering or pump and probe, the mean shear stiffness was 38% off in a change between two of them, and it met the check's bar only without Bi₂Te₃ (Zhao et al., 2014), which had been set aside beforehand. It was too low in every case, and by 26 to 62% in the tellurides, among them MnBi₂Te₄ (Bartram et al., 2022), the only magnet or ternary, and one crystal's softer direction was threefold off (Froehlicher et al., 2017). Against breathing modes the normal stiffness was too low in 17 of 20 crystals, and most of its error is from Bi₂Te₃ and MnBi₂Te₄, whose measurements others contradict. The gap was 0.15 Å wider on average than 26 bulk crystals' (Crystallography Open Database), or 0.08 Å without the four whose outermost atoms are pnictogens. The work of separation missed its bar, and at 0.19 J/m² off in a change did no better than predicting none.", "properties": {"shear stiffness": {"bar": "met", "least_change_taken_as_resolved": "40%"}, "normal stiffness": {"bar": "missed, with an error in a change of 76% on all 20 crystals, against a bar of 28%, and 104% for predicting no change", "least_change_taken_as_resolved": "80%"}, "gap between the layers": {"bar": "missed, with an error in a change of 0.33 Å, against a bar of 0.15, and 0.64 for predicting no change", "least_change_taken_as_resolved": "0.35 Å"}}, "failed": {"work of separation": "an error in a change of 0.19 J/m², against a bar of 0.10 and 0.19 for predicting no change"}}, "start": "The layers began as they lie in a library's structure of the crystal, which a learned potential had relaxed. The library doesn't list that structure as measured. Their gap began at 3.74 Å. Once relaxed, they were pressed 1.2 Å closer and relaxed again, which led to the same energy, within 0.002 J/m².", "spins": "The spins began parallel. The cell's moment is 16.00 μB.", "k_mesh": [9, 9], "values": {"normal_stiffness_GPa_per_nm": 41.4, "breathing_mode_per_cm": 24.7, "breathing_mode_share_of_rigid_motion": 1.0, "shear_stiffness_GPa_per_nm": 6.7, "shear_modes_per_cm": [9.9, 9.9], "gap_between_outermost_nuclei_angstrom": 3.374, "nearest_atoms": "Te–Te", "nearest_distance_angstrom": 4.04, "work_of_separation_J_per_m2": 0.305, "rigid_pull_angstrom_and_J_per_m2": [[-0.358, 0.0368], [-0.178, 0.0079], [0.002, 0.0], [0.182, 0.0063], [0.362, 0.022], [0.542, 0.0431], [0.722, 0.0667], [0.902, 0.0908], [1.082, 0.114]], "one_layer_as_it_lies_in_the_joint": {"method": "HSE06 without spin–orbit coupling", "band_gap_eV": 0}, "bilayer": {"method": "HSE06 without spin–orbit coupling", "band_gap_eV": 0}}, "structure_before_relaxing": {"lattice_angstrom": [[6.8477, 0.0, 0.0], [-3.4239, 5.9303, 0.0], [0.0, 0.0, 25.92]], "symbols": ["Mn", "Te", "Te", "Te", "Te", "Te", "Te", "Si", "Mn", "Si", "Mn", "Te", "Te", "Te", "Te", "Te", "Te", "Si", "Mn", "Si"], "positions_angstrom": [[0.0, 0.0, 9.333], [-0.966, 1.968, 7.551], [-1.237, 5.783, 7.551], [0.966, 1.985, 11.092], [1.222, 5.774, 11.092], [-2.187, 4.101, 11.092], [2.202, 4.11, 7.551], [3.424, 1.977, 8.168], [0.0, 3.954, 9.309], [3.424, 1.977, 10.475], [3.424, 1.977, 16.611], [2.458, 3.945, 14.828], [5.611, 1.829, 14.828], [4.39, 3.962, 18.369], [1.222, 1.82, 18.369], [4.66, 0.148, 18.369], [2.202, 0.156, 14.828], [0.0, 3.954, 15.445], [0.0, 0.0, 16.587], [0.0, 3.954, 17.752]], "layer": [0, 0, 0, 0, 0, 0, 0, 0, 0, 0, 1, 1, 1, 1, 1, 1, 1, 1, 1, 1]}, "structure": {"lattice_angstrom": [[6.8348, 0.0, 0.0], [-3.4174, 5.9191, 0.0], [0.0, 0.0, 25.92]], "symbols": ["Mn", "Te", "Te", "Te", "Te", "Te", "Te", "Si", "Mn", "Si", "Mn", "Te", "Te", "Te", "Te", "Te", "Te", "Si", "Mn", "Si"], "positions_angstrom": [[0.0, 0.0, 9.476], [-1.001, 1.976, 7.695], [-1.206, 5.798, 7.695], [0.986, 1.989, 11.272], [1.201, 5.779, 11.272], [-2.188, 4.07, 11.272], [2.206, 4.064, 7.695], [3.417, 1.973, 8.36], [0.0, 3.946, 9.46], [3.417, 1.973, 10.653], [3.417, 1.973, 16.458], [2.431, 3.93, 14.646], [5.605, 1.849, 14.646], [4.418, 3.943, 18.223], [1.211, 1.855, 18.223], [4.623, 0.121, 18.223], [2.216, 0.141, 14.646], [0.0, 3.946, 15.265], [0.0, 0.0, 16.442], [0.0, 3.946, 17.558]], "layer": [0, 0, 0, 0, 0, 0, 0, 0, 0, 0, 1, 1, 1, 1, 1, 1, 1, 1, 1, 1]}, "run_times": ["r²SCAN+rVV10 relaxation of the lattice in the DFT code, 2 runs (20 atoms): 384 to 441 s each on 16 vCPUs (AMD EPYC).", "r²SCAN+rVV10 relaxation, 3 runs (10 to 20 atoms): 32 to 309 s each on 16 vCPUs (AMD EPYC, Intel Xeon).", "r²SCAN+rVV10 single points, 66 runs (20 atoms): 25 to 473 s each on 16 vCPUs (AMD EPYC, Intel Xeon).", "r²SCAN+rVV10 band edges, 4 runs (10 to 20 atoms): 34 to 99 s each on 16 vCPUs (Intel Xeon).", "HSE06 band edges, 2 runs (10 to 20 atoms): 212 to 3,303 s each on 16 vCPUs (AMD EPYC, Intel Xeon)."]}